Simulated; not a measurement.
{"formula": "Mg2CdO3", "space_group": "P-3m1", "property": "dielectric response", "method": {"name": "r²SCAN perturbation theory, at 0 K", "program": "dft", "known_error": "In our tests against measurements, in r²SCAN, electronic permittivities of main-group and closed-shell compounds were typically 4% too high (65 crystals), and static ones under 20 were 4% off (85, mostly measured at room temperature)."}, "notes": ["The indices and the reflectance, at normal incidence, hold well below the gap and above the vibrations, and the polarisability is by Clausius and Mossotti's relation. A single permittivity is a mean over directions, and the single index and the reflectance follow from the mean electronic permittivity. The principal indices are listed lowest first, and the birefringence is their spread.", "Tensors have x along a and y in the plane of a and b, and a Born tensor is that of the atom at its site's listed position, with a row for each direction of the field. An element's sites are numbered in the structure's order.", "The listed frequencies are harmonic, at Γ and transverse, with each degenerate set given once. Stability away from Γ wasn't calculated.", "The remaining notes are on the crystal's structure and ground state.", "The gap in r²SCAN is typically 20 to 30% too narrow, by our tests."], "structure": {"cell": {"a": 3.08, "c": 7.702}, "sites": [["Mg", "2d", "1/3", "2/3", 0.344], ["Cd", "1a", 0, 0, 0], ["O", "1b", 0, 0, 0.5], ["O", "2d", "1/3", "2/3", 0.8055]], "relaxed_in": "r²SCAN", "starting_structure": "a calculated one from the Open Quantum Materials Database"}, "values": {"static_permittivity": 13.0, "electronic_permittivity": 3.78, "ionic_permittivity": 9.23, "refractive_index": 1.94, "principal_refractive_indices": [1.937, 1.937, 1.955], "birefringence": 0.017, "reflectance_below_the_gap": 0.103, "electronic_polarisability_Å3_per_formula_unit": 7.26, "static_permittivity_tensor": [[13.3, 0, 0], [0, 13.3, 0], [0, 0, 12.3]], "electronic_permittivity_tensor": [[3.75, 0, 0], [0, 3.75, 0], [0, 0, 3.82]], "born_charges_e": [{"site": "Mg", "mean": 2.14, "tensor": [[2.04, 0, 0], [0, 2.04, 0], [0, 0, 2.33]]}, {"site": "Cd", "mean": 2.17, "tensor": [[2.33, 0, 0], [0, 2.33, 0], [0, 0, 1.84]]}, {"site": "O1", "mean": -2.16, "tensor": [[-2.05, 0, 0], [0, -2.05, 0], [0, 0, -2.4]]}, {"site": "O2", "mean": -2.14, "tensor": [[-2.18, 0, 0], [0, -2.18, 0], [0, 0, -2.06]]}], "infrared_active_frequencies_cm-1": [131, 265, 322, 344, 364, 564], "permittivity_that_each_adds": [0.94, 0.43, 0.99, 4.46, 2.38, 0.03], "other_optical_frequencies_cm-1": [189, 327, 392, 600], "highest_polar_longitudinal_frequency_cm-1": 647}, "ground_state": {"method": "r²SCAN", "program": "dft", "energy_above_hull_meV_per_atom": 53, "magnetic_order": "none"}, "notes_on_the_results": {"notes": ["Of the 9.23 that the ions add to the mean permittivity, 4.46 comes from the vibration at 344 cm⁻¹ (kinetic energy 61% O and 39% Mg), 2.38 from that at 364 cm⁻¹ (50% O and 50% Mg) and 0.99 from that at 322 cm⁻¹ (96% O). The lowest vibration that adds 0.1 or more is at 131 cm⁻¹ (44% Cd, 36% Mg and 20% O), and adds 0.94. The polar vibrations' mean frequency, weighted by what each adds and taken over inverse squares, is 271 cm⁻¹.", "The lowest optical vibration's kinetic energy is 44% Cd, 36% Mg and 20% O, and the highest one's 58% O and 42% Mg.", "The structure's symmetry forbids piezoelectricity."]}, "run_times": {"this_property": ["r²SCAN DFPT Γ-point phonons, permittivity and Born charges with their ground state (6 atoms, 243 k-points, further k-points of its own for the field's response): 14 s on 16 vCPUs (AMD EPYC)."]}}